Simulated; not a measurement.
{"material": "amorphous Hf₀.₆Al₀.₄O₁.₈ on monolayer MoTe₂", "family": "amorphous insulators on monolayer channels", "design": {"channel": "MoTe2", "host": "Hf", "guest": "Al", "share": 0.4, "nitrogen": 0}, "what": "one cell of amorphous Hf₀.₆Al₀.₄O₁.₈", "formula": "Al16Hf24O72", "method": "Quenched from the melt with the learned potential PET-MAD, which also gave the vibrations, and relaxed with its cell in r²SCAN (our DFT code). The gap with vibrations is from one snapshot, so its difference from the gap at rest is noisy. A gap is at Γ. It passes over one filled level for every 20 anions, and up to as many empty ones that are spread over fewer than ten atoms. The optical permittivity is from r²SCAN in VASP.", "check_against_measurements": {"summary": "This method failed its check, against 20 barriers for holes by photoemission on MoS₂ and WS₂ of one or more layers. A change of insulator was 1.31 eV off (root mean square), where 0.5 was allowed and predicting no change gives 1.28. The values were 1.0 eV off, and the worst, one each of TiO₂ and ZnO, 2.5 eV. Three changes of channel on silica were 0.95 eV off, against 0.57. Six conduction edges by internal photoemission were from 0.4 eV too low to 1.4 eV too high. These figures are from before hydrogen was tethered to the anions in the melt. The channel's gap, which the barrier for electrons subtracts, is unchecked, as are the density, the permittivity and the bonds.", "properties": {}}, "caveats": ["By our own rule, a cell is partly crystallised if its cations' strongest Bragg peak is over half a perfect crystal's. Glassy ones have 0.15 to 0.4 of it, and some lie between.", "The hybrid's gaps of these glasses can miss those of real films by about 2 eV either way. Silica's is 9.9 eV against a measured 8.9 (Afanas'ev and Stesmans, 2000)."], "quench_ps": 14.1, "partly_crystallised": false, "density_g_cm3": 6.984, "optical_permittivity_zz": 3.596, "gap_ev": {"r2scan": 4.588, "hse06": 5.66, "dielectric_dependent_pbe0": 6.682, "dielectric_dependent_pbe0_with_vibrations": 6.425}, "cations": {"Al": {"anions_around": 4.5, "median_bond_angstrom": 1.806}, "Hf": {"anions_around": 6.292, "median_bond_angstrom": 2.101}}, "largest_force_left_ev_angstrom": 0.035, "structure_from_learned_potential": {"lattice_angstrom": [[11.218, 0.0, 0.0], [0.0, 11.218, 0.0], [0.0, 0.0, 11.218]], "sites_fractional": [["O", 0.9636, 0.8597, 0.4687], ["O", 0.6428, 0.786, 0.3612], ["O", 0.6284, 0.0749, 0.3424], ["Hf", 0.0379, 0.5859, 0.1837], ["Al", 0.0132, 0.4107, 0.5948], ["O", 0.5581, 0.3603, 0.688], ["O", 0.7747, 0.6021, 0.3236], ["Hf", 0.3516, 0.5946, 0.8835], ["Al", 0.3438, 0.2291, 0.1142], ["O", 0.4551, 0.2902, 0.0214], ["Al", 0.3566, 0.5503, 0.2162], ["O", 0.8201, 0.0417, 0.0236], ["O", 0.8455, 0.3619, 0.889], ["Al", 0.8559, 0.3869, 0.183], ["Al", 0.7414, 0.0969, 0.6854], ["Al", 0.5786, 0.8021, 0.8328], ["Hf", 0.0221, 0.9515, 0.6195], ["O", 0.0069, 0.6646, 0.3312], ["Hf", 0.5897, 0.6064, 0.3319], ["O", 0.5958, 0.9524, 0.8865], ["O", 0.9068, 0.8352, 0.9098], ["O", 0.4115, 0.4108, 0.5202], ["Hf", 0.8201, 0.7672, 0.3832], ["Hf", 0.0622, 0.7685, 0.8562], ["O", 0.2469, 0.2938, 0.3894], ["O", 0.8735, 0.6255, 0.5203], ["O", 0.4784, 0.208, 0.4898], ["Al", 0.0139, 0.9648, 0.3341], ["O", 0.1186, 0.0245, 0.464], ["O", 0.4842, 0.7245, 0.9291], ["O", 0.8577, 0.3996, 0.5707], ["O", 0.4543, 0.9014, 0.4945], ["O", 0.7007, 0.5492, 0.6819], ["O", 0.3592, 0.9762, 0.832], ["O", 0.9983, 0.7236, 0.0704], ["Hf", 0.1832, 0.0401, 0.8549], ["Hf", 0.4485, 0.9811, 0.6671], ["O", 0.6089, 0.1153, 0.0487], ["O", 0.4748, 0.1534, 0.7369], ["O", 0.6232, 0.4547, 0.9074], ["O", 0.7324, 0.7976, 0.565], ["Al", 0.6094, 0.122, 0.486], ["O", 0.0454, 0.4005, 0.7462], ["O", 0.896, 0.8747, 0.2538], ["O", 0.6105, 0.6044, 0.1374], ["O", 0.7369, 0.1934, 0.5518], ["Hf", 0.5583, 0.436, 0.0659], ["Hf", 0.4803, 0.7479, 0.1072], ["O", 0.0829, 0.179, 0.928], ["O", 0.6189, 0.0241, 0.6113], ["Hf", 0.2797, 0.9119, 0.4403], ["O", 0.1598, 0.8681, 0.3036], ["O", 0.1199, 0.9203, 0.9814], ["O", 0.3101, 0.7951, 0.0929], ["O", 0.1958, 0.2734, 0.1461], ["Al", 0.1641, 0.3653, 0.2757], ["Al", 0.0629, 0.2712, 0.0525], ["O", 0.5289, 0.8184, 0.6876], ["Al", 0.4373, 0.2785, 0.6317], ["O", 0.1325, 0.8974, 0.7534], ["O", 0.9143, 0.2583, 0.1004], ["Hf", 0.1936, 0.3157, 0.8231], ["O", 0.6397, 0.4808, 0.4556], ["O", 0.0823, 0.4098, 0.9765], ["O", 0.0174, 0.4065, 0.2387], ["O", 0.4221, 0.5944, 0.7264], ["O", 0.4263, 0.2218, 0.2501], ["O", 0.7153, 0.724, 0.8426], ["O", 0.2972, 0.1841, 0.8881], ["O", 0.4245, 0.6803, 0.2674], ["Hf", 0.0594, 0.6846, 0.5052], ["Hf", 0.8094, 0.6942, 0.6849], ["Hf", 0.822, 0.6834, 0.9931], ["Hf", 0.5194, 0.5247, 0.6005], ["O", 0.201, 0.7855, 0.5339], ["O", 0.7559, 0.825, 0.0712], ["Al", 0.6747, 0.9599, 0.0273], ["Hf", 0.8737, 0.2353, 0.4462], ["O", 0.1127, 0.1117, 0.6946], ["Al", 0.7963, 0.4936, 0.449], ["O", 0.0597, 0.017, 0.1772], ["Al", 0.4139, 0.3224, 0.383], ["O", 0.398, 0.548, 0.0635], ["O", 0.1903, 0.6562, 0.8849], ["O", 0.4592, 0.4472, 0.2786], ["Al", 0.5753, 0.8038, 0.5209], ["Hf", 0.507, 0.0593, 0.2221], ["O", 0.8198, 0.3667, 0.3391], ["Hf", 0.2302, 0.9367, 0.1522], ["O", 0.3089, 0.043, 0.5707], ["O", 0.5103, 0.6633, 0.4914], ["O", 0.0369, 0.2736, 0.5157], ["O", 0.7078, 0.3429, 0.1153], ["O", 0.3585, 0.9784, 0.284], ["O", 0.5531, 0.9093, 0.1276], ["O", 0.9857, 0.7566, 0.6768], ["Hf", 0.7097, 0.3914, 0.7675], ["O", 0.8778, 0.5312, 0.1053], ["O", 0.9253, 0.604, 0.8514], ["O", 0.2777, 0.2825, 0.6603], ["Hf", 0.1912, 0.1803, 0.5395], ["Hf", 0.4638, 0.1129, 0.9126], ["Al", 0.9715, 0.4543, 0.8766], ["O", 0.1001, 0.5205, 0.5347], ["O", 0.7186, 0.1927, 0.8119], ["O", 0.874, 0.0181, 0.6754], ["Hf", 0.7713, 0.2147, 0.9942], ["O", 0.2087, 0.5162, 0.238], ["O", 0.3114, 0.426, 0.8661], ["O", 0.3548, 0.0733, 0.076], ["O", 0.9197, 0.0925, 0.3699], ["Hf", 0.9411, 0.9154, 0.0803]]}, "structure_after_r2scan": {"lattice_angstrom": [[11.285, -0.005, 0.111], [-0.005, 11.255, -0.046], [0.111, -0.046, 10.985]], "sites_fractional": [["O", 0.9674, 0.854, 0.4681], ["O", 0.648, 0.7845, 0.3586], ["O", 0.631, 0.0835, 0.3371], ["Hf", 0.0422, 0.5825, 0.1701], ["Al", 0.0131, 0.4082, 0.5968], ["O", 0.5562, 0.3611, 0.6919], ["O", 0.7762, 0.597, 0.3229], ["Hf", 0.3453, 0.6025, 0.8886], ["Al", 0.343, 0.2312, 0.1094], ["O", 0.4599, 0.2906, 0.0171], ["Al", 0.3587, 0.5523, 0.2202], ["O", 0.8193, 0.0444, 0.0228], ["O", 0.8471, 0.3533, 0.8818], ["Al", 0.8548, 0.3887, 0.186], ["Al", 0.7334, 0.0914, 0.689], ["Al", 0.5787, 0.8052, 0.8318], ["Hf", 0.0174, 0.9516, 0.62], ["O", 0.0077, 0.6608, 0.3225], ["Hf", 0.5934, 0.6033, 0.332], ["O", 0.5988, 0.9554, 0.8841], ["O", 0.9047, 0.8359, 0.9041], ["O", 0.4116, 0.4123, 0.5236], ["Hf", 0.8233, 0.7626, 0.3824], ["Hf", 0.0611, 0.7707, 0.855], ["O", 0.2468, 0.2968, 0.3926], ["O", 0.8762, 0.6193, 0.5203], ["O", 0.4776, 0.2094, 0.4879], ["Al", 0.0151, 0.9606, 0.3348], ["O", 0.1188, 0.0204, 0.4644], ["O", 0.4817, 0.7292, 0.9281], ["O", 0.8549, 0.3981, 0.5853], ["O", 0.4538, 0.8964, 0.4892], ["O", 0.698, 0.5495, 0.6812], ["O", 0.3584, 0.9794, 0.8312], ["O", 0.9921, 0.7237, 0.0655], ["Hf", 0.1834, 0.0442, 0.8529], ["Hf", 0.4461, 0.9802, 0.6631], ["O", 0.6084, 0.1163, 0.0537], ["O", 0.4747, 0.1525, 0.7309], ["O", 0.6345, 0.4514, 0.9039], ["O", 0.7361, 0.7942, 0.5665], ["Al", 0.6095, 0.1269, 0.4848], ["O", 0.0512, 0.4033, 0.7485], ["O", 0.8974, 0.8737, 0.2539], ["O", 0.618, 0.6103, 0.1295], ["O", 0.7319, 0.1976, 0.5604], ["Hf", 0.5612, 0.4387, 0.0606], ["Hf", 0.4819, 0.7506, 0.1095], ["O", 0.0869, 0.1842, 0.9332], ["O", 0.618, 0.0201, 0.6036], ["Hf", 0.2797, 0.9063, 0.4383], ["O", 0.1591, 0.8654, 0.3003], ["O", 0.1195, 0.9211, 0.9794], ["O", 0.3109, 0.7943, 0.0927], ["O", 0.1973, 0.2769, 0.1471], ["Al", 0.1648, 0.3701, 0.2801], ["Al", 0.0607, 0.2764, 0.0613], ["O", 0.529, 0.82, 0.6856], ["Al", 0.4362, 0.2808, 0.6325], ["O", 0.1327, 0.8991, 0.7495], ["O", 0.9105, 0.2583, 0.1033], ["Hf", 0.1964, 0.3214, 0.8304], ["O", 0.64, 0.4752, 0.455], ["O", 0.077, 0.4158, 0.9833], ["O", 0.0199, 0.4052, 0.2344], ["O", 0.4141, 0.5993, 0.7275], ["O", 0.4236, 0.2249, 0.248], ["O", 0.7119, 0.7253, 0.845], ["O", 0.2993, 0.188, 0.8906], ["O", 0.4277, 0.6813, 0.2715], ["Hf", 0.0626, 0.6794, 0.4996], ["Hf", 0.8116, 0.6901, 0.6881], ["Hf", 0.815, 0.6825, 0.9968], ["Hf", 0.519, 0.5259, 0.6062], ["O", 0.2083, 0.7714, 0.5258], ["O", 0.7555, 0.8297, 0.0735], ["Al", 0.6756, 0.9629, 0.028], ["Hf", 0.8736, 0.2299, 0.4526], ["O", 0.1084, 0.1114, 0.6949], ["Al", 0.7958, 0.4909, 0.4529], ["O", 0.0591, 0.018, 0.1785], ["Al", 0.4135, 0.3246, 0.3831], ["O", 0.4036, 0.5522, 0.0648], ["O", 0.1809, 0.652, 0.8903], ["O", 0.4618, 0.4497, 0.2789], ["Al", 0.5796, 0.805, 0.5193], ["Hf", 0.5053, 0.0638, 0.2219], ["O", 0.8261, 0.3636, 0.3459], ["Hf", 0.2302, 0.9379, 0.1492], ["O", 0.3073, 0.0409, 0.5684], ["O", 0.518, 0.6622, 0.494], ["O", 0.0345, 0.2693, 0.5189], ["O", 0.7063, 0.3477, 0.1205], ["O", 0.3552, 0.9803, 0.2827], ["O", 0.5526, 0.9113, 0.1285], ["O", 0.9887, 0.7535, 0.6747], ["Hf", 0.7169, 0.3841, 0.7528], ["O", 0.8792, 0.5284, 0.1027], ["O", 0.9151, 0.5996, 0.8487], ["O", 0.277, 0.28, 0.6625], ["Hf", 0.1909, 0.178, 0.5399], ["Hf", 0.4674, 0.1169, 0.9108], ["Al", 0.9674, 0.4534, 0.8788], ["O", 0.0967, 0.513, 0.5229], ["O", 0.7079, 0.1892, 0.8161], ["O", 0.8691, 0.0202, 0.6761], ["Hf", 0.769, 0.2172, 0.9965], ["O", 0.2108, 0.5178, 0.2374], ["O", 0.3122, 0.432, 0.8743], ["O", 0.3572, 0.0747, 0.0739], ["O", 0.9183, 0.0854, 0.3796], ["Hf", 0.9387, 0.9181, 0.0783]]}, "run_times": ["r²SCAN and HSE06 on the channel in our DFT code, 2 runs (3 to 12 atoms): 17 to 235 s each on 16 vCPUs (AMD EPYC, Intel Xeon).", "melt, quench and vibrations of the glass with PET-MAD, 6 runs (112 atoms): 1,629 to 2,533 s each on 4 vCPUs (AMD EPYC).", "r²SCAN relaxation of the glass in our DFT code, 6 runs (112 atoms): 223 to 724 s each on 16 vCPUs (AMD EPYC, Intel Xeon).", "levels of the glass in our DFT code, once with HSE06 and twice with dielectric-dependent PBE0, 6 runs (112 atoms): 414 to 774 s each on 16 vCPUs (AMD EPYC, Intel Xeon).", "melt and quench of the film with PET-MAD, 16 runs (152 atoms): 2,379 to 5,106 s each on 4 vCPUs (AMD EPYC).", "relaxation of the sheet on the film with PET-MAD and D3, 16 runs (188 atoms): 574 to 881 s each on 4 vCPUs (AMD EPYC).", "r²SCAN+rVV10 relaxation of the stack in our DFT code, 16 runs (188 atoms): 121 to 443 s each on 16 vCPUs (AMD EPYC, Intel Xeon)."]}